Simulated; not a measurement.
{"formula": "Ca3Np2PuN6", "space_group": "C2/m", "property": "plasma frequency and Fermi velocity", "method": {"name": "r²SCAN", "program": "The DFT code and BoltzTraP2 26.3.1", "known_error": "In our tests on 28 metals, its plasma frequencies missed the measured ones by 13% in the median and were mostly too high, most of all in the magnets Fe and FeSn, at 1.7 and 2.6 times the measured."}, "notes": ["BoltzTraP2 interpolated the bands from 2269 irreducible k-points. The sums over the Fermi surface are at 300 K, without spin–orbit coupling. The plasma frequency is Drude's, unscreened. All electrons are taken to have one mean free path λ, which isn't calculated. Correlations that make electrons heavier are left out.", "In reality an actinide's 5f bands are much changed by spin–orbit coupling and by correlation, which are left out, so these figures are only a rough guide wherever those bands reach the Fermi level.", "These are the figures of the magnetic order that is given, and can change much with that order.", "The remaining notes are on the crystal's structure and ground state.", "A partly filled 5f shell has several states in r²SCAN, and a calculation can end in one that is up to 0.1 eV per atom above the lowest, with another gap and another ranking of the magnetic orders. In our tests, r²SCAN's volumes for metals with moments on uranium, plutonium or americium ran from 6% too small to 15% too large.", "The ground state's moments on neptunium and plutonium are the spins alone, without the orbital moments that spin–orbit coupling brings. The real moments on neptunium and plutonium, and their order, may be quite different, and in many such metals they vanish.", "DFT can miss strong correlation in the 5f bands of neptunium and plutonium, so the real states at the Fermi level may be quite different.", "r²SCAN can give a metal moments that are too large, or that the real one lacks, and can choose the wrong order."], "structure": {"cell": {"a": 15.216, "b": 3.498, "c": 7.006, "beta": 103.14}, "sites": [["Ca", "2a", 0, 0, 0], ["Ca", "4i", 0.3335, 0, 0.6665], ["Np", "4i", 0.3336, 0, 0.1668], ["Pu", "2c", 0, 0, 0.5], ["N", "4i", 0.1613, 0, 0.6034], ["N", "4i", 0.1743, 0, 0.0663], ["N", "4i", 0.4904, 0, 0.2605]], "relaxed_in": "r²SCAN", "starting_structure": "a calculated one from the Alexandria database"}, "values": {"plasma_frequency_eV": 1.46, "rms_fermi_velocity_1e5_m_per_s": 2.07, "resistivity_times_mean_free_path_1e-16_ohm_m2": 53.3, "lowest_plasma_frequency_eV": 0.69, "highest_plasma_frequency_eV": 1.95, "resistivity_times_mean_free_path_along_best_axis_1e-16_ohm_m2": 29.8, "resistivity_times_mean_free_path_along_worst_axis_1e-16_ohm_m2": 218, "spin_polarisation_of_current_percent": 100}, "ground_state": {"method": "r²SCAN", "program": "dft", "energy_above_hull_meV_per_atom": 0, "magnetic_order": "ferromagnetic"}, "notes_on_the_results": {"notes": ["The plasma frequency is 1.95 eV at 23° from [101], 1.45 along b and 0.69 at 19° from [10−1], with a root mean square of 1.46.", "The resistivity times λ is 29.8 × 10⁻¹⁶ Ω m² at 22° from [101], 55.2 along b and 218 at 19° from [10−1], with a harmonic mean of 53.3.", "The mean plasma frequency is 1.46 eV for the majority spin and 0.00 eV for the minority spin, which add in squares. In these sums the two spins have 0.29 and 0.00 states per eV and atom. With one relaxation time, the current's spin polarisation is 100%, in favour of the majority spin.", "The remaining notes are on the crystal's structure and ground state.", "Spin–orbit coupling takes the ground state's density of states at the Fermi level from 0.31 to 0.42 per eV per atom."]}, "run_times": {"this_property": ["r²SCAN single point with band energies, 11 runs (12 atoms, 640 k-points, spin-polarised): from 66 s (bands at 320 k-points) to 3.0 min (bands at 430 k-points) on 16 vCPUs, summing to 20 min.", "BoltzTraP2, band interpolation and Boltzmann transport, 4 runs (12 atoms, 9 bands): from 4 s (128 irreducible k-points) to 27 s (2,269 irreducible k-points) on 4 vCPUs (AMD EPYC), summing to 41 s.", "Together these used 5.4 vCPU-hours."]}}